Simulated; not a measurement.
{"formula": "CaLa2Rh", "space_group": "R-3m", "property": "magnetic moments under pressure", "method": {"name": "r²SCAN, from cells of slightly less and more volume with the shape and atoms relaxed, at 0 K", "program": "dft", "known_error": "In our tests of r²SCAN on three strongly magnetic metals, the net moment's fall with pressure was within 12% of the measured one in two of them, but three times too small in YFe₂, and in 29 crystals whose d ln m/d ln V was 1 or more, another meta-GGA found no magnetic order in half, and typically differed by a factor of two in the rest."}, "caution": "The crystal's structure or ground state is in some doubt; see the notes after the results.", "values": {"log_moment_slope_with_log_volume": -4.3, "hydrostatic_bulk_modulus_GPa": 21.9}, "structure": {"cell": {"a": 4.124, "c": 30.02}, "sites": [["Ca", "3a", 0, 0, 0], ["La", "6c", 0, 0, 0.2192], ["Rh", "3b", 0, 0, 0.5]], "relaxed_in": "r²SCAN", "starting_structure": "a calculated one from the Alexandria database"}, "ground_state": {"method": "r²SCAN", "program": "dft", "energy_above_hull_meV_per_atom": 39, "magnetic_order": "ferromagnetic", "kind_of_order_is_decided_in_this_method": false}, "notes_on_the_results": {"notes": ["With 2% less and more volume (steps of 0.02 in ln V), and the shape and atoms relaxed, in the same magnetic order, the pressure changes by +0.45 and −0.42 GPa, which is a bulk modulus of 21.9 GPa. Each 1% of volume changes a by 0.26% and c by 0.47%.", "The integral of the spin density's size, which is 0.16 μB per atom, changes by +6.53% when squeezed and by −10.65% when stretched, so d ln m/d ln V is −4.30. The net moment changes by +0.043 and −0.064 μB per formula unit.", "The remaining notes are on the crystal's structure and ground state.", "The magnetic order is undecided, since a rougher run with opposed spins, which are slight within the atomic spheres, ended near or below parallel spins and wasn't followed up. DFT often gives a metal weak moments that the real one lacks, so this one's may not be real."]}, "run_times": {"this_property": ["r²SCAN relaxation in a fixed cell, 5 runs (4 atoms, 2,000 k-points, spin-polarised): from 19 s (1 step) to 93 s (3 steps) on 16 vCPUs, summing to 4.4 min."]}}